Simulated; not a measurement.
{"formula": "Pb0.867Zn0.133Te", "space_group": "Fm-3m", "property": "random alloy", "of": {"alloy": "Pb1-xZnxTe", "x": 0.133}, "method": {"name": "r²SCAN+rVV10 on a special quasirandom cell of 60 atoms, at 0 K and without the entropy of mixing; the gap is HSE06's without spin–orbit coupling, from that cell's highest filled level to its lowest empty one", "program": "The DFT code, and icet 4.0 for the arrangement", "known_error": "In our tests on 150 semiconductors to which it gave 1 to 4 eV, HSE06 missed the measured gap by 0.3 eV on average, and was up to about 1 eV too narrow in ionic ones."}, "notes": ["The gap is that of one small arrangement, whose outermost levels may lie on a few atoms, so it can differ in a larger cell.", "Neither end member was found to have moments, and the cell was calculated without spin.", "Spin–orbit coupling is left out, which may narrow the gap.", "The cell holds only 4 Zn atoms, so it is a rough stand-in for a random alloy.", "The distances are means over each shared site's 6 nearest atoms.", "The formation energy is relative to fcc Pb, hcp Zn and trigonal Te.", "Our list of phases has no other structure of this formula, so none was compared."], "caution": "Some of these results are doubtful; see the notes after them.", "structure": {"cell": {"a": 6.441}, "sites": [[{"Pb": 0.867, "Zn": 0.133}, "4a", 0, 0, 0], ["Te", "4b", 0.5, 0.5, 0.5]], "relaxed_in": "r²SCAN+rVV10", "starting_structure": "one between the relaxed PbTe and ZnTe, both begun in the structure of PbTe, which is a measured one from the Crystallography Open Database"}, "values": {"band_gap_eV": 1.29, "mixing_energy_meV_per_atom": 11.6, "interaction_parameter_eV_per_shared_site": 0.201, "formation_energy_eV_per_atom": -0.444, "density_g_per_cm3": 7.86, "volume_Å3_per_atom": 33.38, "volume_above_vegards_law_percent": 2.6, "mean_nearest_neighbour_distances_Å": {"Pb–Te": 3.25, "Zn–Te": 3.13}}, "ground_state": {"method": "r²SCAN+rVV10", "program": "dft", "energy_above_hull_meV_per_atom": 51}, "notes_on_the_results": {"notes": ["By a learned potential, ZnTe would distort in this structure and gain 155 meV per atom. Its energy and volume leave that out, while the alloy's cell was free to distort, so the mixing energy may be too low, and the departure from Vegard's law may be the distortion's.", "Among measured and predicted phases the hull is of PbTe (Fm-3m) and ZnTe (F-43m), and lies 39 meV per atom below the end members in this structure, from which the mixing energy is taken.", "The structure is the supercell's average, in PbTe's symmetry, and the atoms lie up to 0.76 Å from its sites. A learned potential took the relaxation's first steps, and DFT finished it."]}, "run_times": {"this_property": ["r²SCAN+rVV10 single point, 7 runs (2 atoms): from 5 s (5×5×5 k-mesh, spin-polarised) to 10 s (8×8×8 k-mesh) on 4 vCPUs, summing to 48 s.", "r²SCAN+rVV10 single point (60 atoms, 60 k-points): 4.6 min on 16 vCPUs (AMD EPYC).", "r²SCAN+rVV10 relaxation, 3 runs (2 atoms): from 10 s (12×12×12 k-mesh, 5 steps) to 13 s (17×17×17 k-mesh, 4 steps) on 4 vCPUs, summing to 34 s.", "r²SCAN+rVV10 relaxation (60 atoms, 3×3×3 k-mesh, 5 steps): 5.2 min on 16 vCPUs (AMD EPYC).", "r²SCAN+rVV10 single point with band energies, 3 runs (2 atoms): from 6 s (5×5×5 k-mesh, bands at 13 k-points) to 9 s (1,024 k-points, bands at 145 k-points) on 4 vCPUs, summing to 22 s.", "r²SCAN+rVV10 single point with band energies, 3 runs (60 atoms, 8 k-points): from 2.3 min (bands at 15 k-points) to 6.3 min (bands at 64 k-points) on 16 vCPUs (AMD EPYC), summing to 12 min.", "r²SCAN+rVV10+SOC single point with band energies, 2 runs (2 atoms, 5×5×5 k-mesh): 5 s (with a search for the band edges over many further k-points) and 10 s (bands at 9 k-points) on 4 vCPUs (Intel Xeon).", "The learned potential PET-MAD, first guess at the structure, which DFT may not use (2 atoms): 14 s on 4 vCPUs (AMD EPYC).", "The learned potential PET-MAD, relaxations of the shaken end members, with the choice of their supercell (60 atoms): 3.0 min on 4 vCPUs (AMD EPYC).", "icet and the learned potential PET-MAD, search for a special quasirandom structure, and its relaxation to start DFT from (60 atoms): 55 s on 4 vCPUs (AMD EPYC).", "HSE06 single point with band energies (60 atoms, 4 k-points, bands at 2 k-points): 5.3 min on 32 vCPUs (AMD EPYC).", "Together these used 9.0 vCPU-hours.", "Of these, the runs added for a random alloy's supercell (methods run: r²SCAN+rVV10, a learned potential, HSE06) used 9.0 vCPU-hours.", "A calculation may also rest on runs that weren't added for it.", "Its runs, timed or not, include those on its pure end members."]}}